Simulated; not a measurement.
{"formula": "HfVInC", "space_group": "P6_3mc", "property": "relaxed structure and formation energy", "method": {"name": "r²SCAN", "program": "dft", "known_error": "On magnetic metals in our tests, it missed measured formation enthalpies by 0.08 eV per atom and volumes by 2% on average. Its competing phases and elements may have used any of our builds. Put on one zero, their energies agreed within 0.13 meV per atom in nine of ten, but about one magnetic run in fifty ended in another state."}, "notes": ["A learned potential took the relaxation's first steps, and DFT finished it. No distortion of lower symmetry was looked for, except any that an order of spins or orbitals brings, so the crystal may be unstable against one.", "The values with spin–orbit coupling rest on a further run, with no atom moved and the spins started along c. All the others leave it out.", "The hull is built from a list of measured and predicted phases of these elements, in the same method. Most of those were relaxed by a learned potential and then loosely by DFT, which in a few left the potential's cell as it was.", "In our tests the cohesive energies of 22 transition metals missed by 0.4 eV per atom on average, and a compound carries its elements' errors in proportion.", "The states at the Fermi level are averaged over about 0.1 eV.", "Our list of phases has no other structure of this formula, so none was compared.", "r²SCAN can give a metal moments that are too large, or that the real one lacks, and can choose the wrong order."], "caution": "Some of these results are doubtful; see the notes after them.", "values": {"formation_energy_eV_per_atom": -0.569, "energy_above_hull_meV_per_atom": 68, "cohesive_energy_eV_per_atom": 5.83, "band_gap_eV": 0.0, "states_at_fermi_level_per_eV_per_atom": 0.42, "unenhanced_sommerfeld_coefficient_mJ_per_K2_per_mol_of_atoms": 1.0, "density_g_per_cm3": 9.53, "volume_Å3_per_atom": 15.51, "magnetic_order": "antiferromagnetic", "kind_of_order_is_decided_in_this_method": false, "net_moment_μB_per_formula_unit": 0.0, "formation_energy_with_spin_orbit_eV_per_atom": -0.572, "band_gap_with_spin_orbit_eV": 0.0, "states_at_fermi_level_with_spin_orbit_per_eV_per_atom": 0.42, "dimensions_of_bonding": 3, "is_polar": true, "nearest_neighbours_Å": {"V–C": 2.08, "Hf–C": 2.24, "V–In": 2.93}, "neighbours": {"Hf": "3 C at 2.24 Å, 3 V at 2.91 Å, 3 In at 3.13 Å and 6 Hf at 3.18 Å", "V": "3 C at 2.08 Å, 3 Hf at 2.91 Å, 3 In at 2.93 Å and 6 V at 3.18 Å", "In": "3 V at 2.93 Å, 3 Hf at 3.13 Å and 6 In at 3.18 Å [anticuboctahedron]", "C": "3 V at 2.08 Å and 3 Hf at 2.24 Å [CV₃Hf₃ octahedron, angles 85 to 100°]"}, "lowest_mixture_of_other_formulas": [{"formula": "Hf5In2C3", "space_group": "R-3m", "share_of_atoms": 0.312, "formation_energy_eV_per_atom": -0.889, "structure_is_by_analogy": true}, {"formula": "V2C", "space_group": "Pnma", "share_of_atoms": 0.281, "formation_energy_eV_per_atom": -0.572, "structure_is_by_analogy": true}, {"formula": "V2In5", "space_group": "P4/mbm", "share_of_atoms": 0.219, "formation_energy_eV_per_atom": -0.106, "structure_is_by_analogy": true}, {"formula": "Hf3InC2", "space_group": "P6_3/mmc", "share_of_atoms": 0.188, "formation_energy_eV_per_atom": -0.935, "structure_is_from": "Alexandria"}], "energy_above_that_mixture_meV_per_atom": 68}, "structure": {"cell": {"a": 3.184, "c": 14.132}, "sites": [["Hf", "2b", "1/3", "2/3", 0], ["V", "2b", "1/3", "2/3", 0.3406], ["In", "2b", "1/3", "2/3", 0.6791], ["C", "2a", 0, 0, 0.4099]], "relaxed_in": "r²SCAN", "before_relaxation": {"source": "a calculated one from the Open Quantum Materials Database", "space_group": "P6_3mc", "cell": {"a": 3.185, "c": 14.215}, "sites": [["Hf", "2b", "1/3", "2/3", 0], ["V", "2b", "1/3", "2/3", 0.341], ["In", "2b", "1/3", "2/3", 0.6803], ["C", "2a", 0, 0, 0.4104]]}}, "notes_on_the_results": {"notes": ["Through its 3 C, Hf shares edges with 3 V, and corners with 6 Hf (Hf–C–Hf 91°) and 3 V. Through its 3 C, V shares edges with 3 Hf, and corners with 3 Hf and 6 V (V–C–V 100°). That count leaves out In.", "The formation energy is relative to hcp Hf, bcc V, tetragonal In and graphite.", "The V₂C in the mixture lies 9 meV per atom below a measured form, which is in space group Pbcn (COD 1533881).", "The magnetic order is undecided, since the lowest states are too close to rank with confidence."]}, "run_times": {"relaxation_and_ground_state": ["The learned potential PET-OMat, first guess at the structure, which DFT may not use (8 atoms): 10 s on 4 vCPUs (AMD EPYC).", "r²SCAN single point, 6 runs (8 atoms): from 5 s (98 k-points, spin-polarised) to 51 s (1,024 k-points, spin-polarised) on 4 vCPUs, summing to 1.9 min.", "r²SCAN single point, 9 runs (spin-polarised): from 12 s (8 atoms, 1,024 k-points) to 3.3 min (32 atoms, 256 k-points) on 16 vCPUs, summing to 13 min.", "r²SCAN relaxation, 3 runs (spin-polarised): from 24 s (8 atoms, 432 k-points, 6 steps) to 2.8 min (32 atoms, 108 k-points, 5 steps) on 16 vCPUs (Intel Xeon), summing to 4.0 min.", "r²SCAN single point with band energies (8 atoms, 1,024 k-points, bands at 244 k-points, spin-polarised): 43 s on 16 vCPUs (Intel Xeon).", "r²SCAN single point with density of states (8 atoms, 162 k-points, 1,296-point k-mesh for the density of states, spin-polarised): 13 s on 16 vCPUs (Intel Xeon).", "r²SCAN+SOC single point with density of states (8 atoms, 162 k-points, 1,296-point k-mesh for the density of states): 40 s on 16 vCPUs (Intel Xeon).", "Together these used 5.1 vCPU-hours."]}}